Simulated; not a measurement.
{"formula": "KPdScCl6", "space_group": "P312", "property": "effective masses", "method": {"name": "r²SCAN+rVV10 without spin–orbit coupling or phonons, as the bare bands' conductivity masses, averaged over each edge's carriers at 300 K", "program": "The DFT code and BoltzTraP2 26.3.1"}, "notes": ["A carrier's mass is the harmonic mean over directions.", "The distance to the next band is the least at one k-point, among the states within 0.1 eV of the edge.", "Spin–orbit coupling splits a degenerate valence top, and can make the holes' density-of-states mass lighter.", "The moments are held in their order, which a real crystal may have lost at 300 K. Another order, even of nearly the same energy, can halve or double a heavy mass.", "Values are capped at 50 mₑ. A heavier mass is only rough, and the interpolation's noise can make it far too light.", "The remaining notes are on the crystal's structure and ground state.", "Without a U, the gap in r²SCAN+rVV10 of a compound with moments on an open d shell can be several times too narrow.", "r²SCAN+rVV10 can choose the wrong magnetic order, or give one to a crystal that really has none."], "caution": "Some of these results are doubtful; see the notes after them.", "structure": {"cell": {"a": 6.459, "c": 6.796}, "sites": [["K", "1a", 0, 0, 0], ["Pd", "1d", "1/3", "2/3", 0.5], ["Sc", "1f", "2/3", "1/3", 0.5], ["Cl", "6l", 0.3676, 0.0037, 0.7112]], "relaxed_in": "r²SCAN+rVV10", "starting_structure": "a calculated one from the Alexandria database"}, "values": {"electron_mass_mₑ": 12, "electron_masses_by_direction_mₑ": {"in the ab plane": 8.1, "along c": "over 50"}, "electron_density_of_states_mass_mₑ": 11, "effective_density_of_conduction_states_at_300_K_per_cm3": 9.5e+20, "distance_to_the_next_conduction_band_of_its_spin_eV": 0.01, "hole_mass_mₑ": 15, "hole_masses_by_direction_mₑ": {"in the ab plane": 9.9, "along c": "over 50"}, "hole_density_of_states_mass_mₑ": 16, "effective_density_of_valence_states_at_300_K_per_cm3": 1.6e+21, "distance_to_the_next_valence_band_of_its_spin_eV": 0.0}, "ground_state": {"method": "r²SCAN+rVV10", "program": "dft", "energy_above_hull_meV_per_atom": 45, "magnetic_order": "antiferromagnetic"}, "notes_on_the_results": {"notes": ["Electrons: 8.06 mₑ in the ab plane and 2000 along c, with a harmonic mean of 12.1. Their density-of-states mass, with all bands and valleys, is 11.3 mₑ. At the edge's own wavevector, the next band of its spin lies 0.14 eV higher. Among the states within 0.1 eV of the edge, that vertical distance falls to about 0.01 eV.", "Holes: 9.92 mₑ in the ab plane and 10000 along c, with a harmonic mean of 14.9. Their density-of-states mass, with all bands and valleys, is 16.3 mₑ. Two bands of one spin meet at the edge, to within 5 meV.", "The gap of these bands, 1.49 eV, is well under HSE06's, 2.69, so their edges may be other states than the real ones, or have other shapes.", "The magnetic cell is twice as large as the crystal's primitive cell. That folds the bands, so the next band can be the same one, brought from another wavevector."], "on_the_method": {"known_error": "We have no test on magnets or on bands as narrow as its electrons' and holes', whose masses depend strongly on the functional, and whose real carriers often hop as small polarons."}}, "run_times": {"this_property": ["r²SCAN+rVV10 single point with band energies, 5 runs (18 atoms, 96 k-points, spin-polarised): from 9 s (bands at 2 k-points) to 93 s (bands at 320 k-points) on 16 vCPUs (AMD EPYC), summing to 4.4 min.", "BoltzTraP2, band interpolation and Boltzmann transport (18 atoms, 8 bands, 125 irreducible k-points): 4 s on 4 vCPUs (Intel Xeon).", "Together these used 71 vCPU-minutes."]}}